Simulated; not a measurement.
{"formula": "Ba3Ag2Si2", "space_group": "C2/m", "property": "optical response and colour of a metal", "method": {"name": "r²SCAN", "program": "dft", "known_error": "In our tests on 21 metals, its reflectance near 633 nm missed the measured one by 4 percentage points in the median, but by 19 to 28 in copper, TiN and AuAl₂, and in an earlier test by 38 in VN."}, "notes": ["The spectrum is that of independent particles, without local fields or spin–orbit coupling. The free electrons' damping isn't calculated, but taken as 0.1 eV. The transitions between bands are smeared by 0.1 eV, and their lifetimes, which would smooth peaks and dips, are left out.", "A reflectance is a flat surface's at normal incidence, and the colour is that of its mirror reflection in daylight. They and ε are means over polarisations. The film is free-standing and has that mean ε, and the sunlight is AM1.5G. The sphere is far smaller than the wavelength, and a value for a range is a mean over photon energy.", "r²SCAN puts the filled d bands of Ag too high, so any transitions from them begin too low, in a true metal by some tenths of an eV.", "The lowest plasmon is taken as the first energy at which ε₁ rises through zero with an ε₂ under 2, or under 5 if that zero is sharp. The strongest peak of energy loss can lie far higher. Over 8 eV ε₁ often grazes zero, so the plasmon can be many eV wide, and another zero could have counted. Its energy hasn't been tested against measurement."], "structure": {"cell": {"a": 11.908, "b": 4.973, "c": 7.919, "beta": 110.02}, "sites": [["Ba", "2a", 0, 0, 0], ["Ba", "4i", 0.1784, 0, 0.6287], ["Ag", "4i", 0.3148, 0, 0.0831], ["Si", "4i", 0.4825, 0, 0.641]], "relaxed_in": "r²SCAN", "starting_structure": "a calculated one from the Alexandria database"}, "values": {"unscreened_plasma_energy_of_free_electrons_eV": 2.38, "least_unscreened_plasma_energy_over_polarisations_eV": 1.28, "polarisation_of_plasmon_and_onset": "in the direction in which the crystal conducts best", "lowest_plasmon_eV": 9.93, "interband_onset_eV": null, "reflectance_percent": {"450 nm": 36, "550 nm": 45, "633 nm": 45, "650 nm": 44}, "permittivity_at_633_nm": {"ε1": 3.1, "ε2": 14}, "interband_ε2": {"0.5 eV": 18, "0.75 eV": 18, "1 eV": 19, "1.25 eV": 13, "1.5 eV": 14, "2 eV": 13, "3 eV": 8.1, "5 eV": 5.4}, "colour_CIELAB": {"L*": 73, "a*": -4, "b*": 8, "C*": 9}, "sunlight_absorbed_by_an_opaque_piece_percent": 56, "daylight_through_a_10_nm_film_percent": 36, "width_of_hyperbolic_range_eV": 0.0, "absorption_of_a_small_sphere_in_water_um2_per_um3": {"400 to 700 nm": 22, "700 to 1350 nm": 7.3}, "mean_interband_ε2_from_800_to_2500_nm": 16}, "ground_state": {"method": "r²SCAN", "program": "dft", "energy_above_hull_meV_per_atom": 64, "magnetic_order": "none"}, "notes_on_the_results": {"notes": ["The free electrons' plasma energy is 2.38 eV (2.8 along b, 2.7 at 44° from c and 1.3 at 24° from a). The plasmon is given for light polarised in the direction in which the crystal conducts best. That polarisation's ε₁ first rises through zero at 0.82 eV, but with an ε₂ of 13 that is too damped to count as a plasmon. The lowest zero that is sharp, or has little loss, is the plasmon at 9.93 eV.", "For light polarised in the direction in which the crystal conducts best, the ε₂ of the transitions between bands is already over 1 at 0.3 eV, the lowest energy that is looked at, so no onset is given. A clear window, in which it stays under 1 just above the plasmon, is looked for only where the plasmon lies under 5 eV.", "At 633 nm, by axis, ε is −1.5 + 16i at 52° from c, 3.6 + 12i along b and 7.3 + 13i at 32° from a. Depending on the polarisation, the reflectance runs from 41 to 51%, a contrast of 10 points.", "The absorption of a small sphere of it in water has no strong, clear peak between 0.5 and 5 eV, but rises to 73 μm² per μm³ by 5 eV. The sphere's plasmon needs ε₁ near −3.5 and a small ε₂.", "From 3.97 eV to 5.85 eV, ε₁ is negative for one polarisation and positive for another, and that is the widest of several such stretches. But to count as hyperbolic it has to be larger in size than ε₂ in both, and no such range is 0.05 eV wide. Within that stretch it comes nearest at 4.56 eV, where ε is −1.3 + 6.4i at 15° from c and 1.3 + 5.5i at 35° from a."]}, "run_times": {"this_property": ["r²SCAN single point with independent-particle optics (7 atoms, 288 k-points, 114 bands, k·p interpolation between the k-points): 72 s on 4 vCPUs (AMD EPYC)."]}}